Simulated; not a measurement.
{"formula": "Ra2LaCu2CoO7", "space_group": "Pmmm", "property": "electric field gradients and quadrupole couplings", "method": {"name": "r²SCAN+U (U = 3 eV on Cu and 2.3 eV on Co)", "program": "dft", "known_error": "In our tests on 74 crystals, none a known magnet or with a U, 83 quadrupole couplings lay typically 10% from the measured ones, but small ones can be far off, and in four salts with nearly degenerate d orbitals Fe's Mössbauer splittings were mostly 1.6 to 3 times too large."}, "notes": ["The gradients are for atoms at rest. Vzz is the tensor's principal value of largest size. A coupling is the size of eQVzz/h, for the isotope's tabulated quadrupole moment Q (Stone, IAEA, INDC(NDS)-0833, 2021). A site's number counts its element's sites in the structure's order.", "We haven't compared a gradient at Ra with measurement, so the known error doesn't cover it.", "The gradients are those of the magnetic state, whose order, uneven filling of the orbitals or slight distortion can give a site a gradient or an asymmetry that the structure's symmetry forbids. Where it makes a site's atoms differ, the largest is given. An NQR line leaves out the hyperfine field of that order, which would split it.", "The values leave out spin–orbit coupling.", "The remaining notes are on the crystal's structure and ground state.", "One compound that might be among its lowest competing phases, Ra₈Co₇O₂₁ (structure by analogy, space group Fdd2, with 72 atoms in its primitive cell), went uncalculated, so the energy above the hull may be too low.", "Nearly all the compounds of Ra from which the hull is built are copies of like elements' compounds, so a missing competing phase is likelier than usual.", "In our tests on ten oxides and oxychlorides of divalent Cu, the gap in r²SCAN with a U missed measured ones by 0.4 eV on average, and was from 1.0 too narrow to 0.4 too wide.", "r²SCAN+U can choose the wrong magnetic order, or give one to a crystal that really has none.", "Where Cu is beyond divalent, the gap and the moments can be false: r²SCAN with a U gave both to LaCuO₃, whose films are paramagnetic metals (Wang et al., arXiv:2504.07369, 2025)."], "caution": "The crystal's structure or ground state is in some doubt; see the notes after the results.", "structure": {"cell": {"a": 3.965, "b": 3.936, "c": 12.092}, "sites": [["Ra", "2q", 0, 0, 0.3168], ["La", "1a", 0, 0, 0], ["Cu", "2t", 0.5, 0.5, 0.1457], ["Co", "1h", 0.5, 0.5, 0.5], ["O", "1d", 0.5, 0, 0.5], ["O", "2r", 0, 0.5, 0.1305], ["O", "2s", 0.5, 0, 0.1285], ["O", "2t", 0.5, 0.5, 0.3519]], "relaxed_in": "r²SCAN+U (U = 3 eV on Cu and 2.3 eV on Co)", "starting_structure": "a guess, made by putting other elements into another crystal's structure, with its cell estimated from like compounds, by learned potentials and a fit to DFT's volumes"}, "values": {"sites": {"Ra": {"Vzz_1e21_V_per_m2": -19.0, "asymmetry": 0.38}, "La": {"Vzz_1e21_V_per_m2": -10.4, "asymmetry": 0.17, "isotope": "139La", "quadrupole_coupling_size_MHz": 51.7, "highest_NQR_line_MHz": 11.0}, "Cu": {"Vzz_1e21_V_per_m2": -8.94, "asymmetry": 0.04, "Vzz_axis": "along c", "isotope": "63Cu", "quadrupole_coupling_size_MHz": 47.6, "highest_NQR_line_MHz": 23.8}, "Co": {"Vzz_1e21_V_per_m2": -12.4, "asymmetry": 0.44, "isotope": "59Co", "quadrupole_coupling_size_MHz": 126, "highest_NQR_line_MHz": 26.4}, "O1": {"Vzz_1e21_V_per_m2": 15.7, "asymmetry": 0.57, "isotope": "17O", "quadrupole_coupling_size_MHz": 9.73, "highest_NQR_line_MHz": 2.76}, "O2": {"Vzz_1e21_V_per_m2": 11.3, "asymmetry": 0.35, "isotope": "17O", "quadrupole_coupling_size_MHz": 6.99, "highest_NQR_line_MHz": 2.05}, "O3": {"Vzz_1e21_V_per_m2": 11.3, "asymmetry": 0.34, "isotope": "17O", "quadrupole_coupling_size_MHz": 7.02, "highest_NQR_line_MHz": 2.06}, "O4": {"Vzz_1e21_V_per_m2": 8.66, "asymmetry": 0.75, "isotope": "17O", "quadrupole_coupling_size_MHz": 5.36, "highest_NQR_line_MHz": 1.48}}}, "ground_state": {"method": "r²SCAN+U", "program": "dft", "energy_above_hull_meV_per_atom": 29, "magnetic_order": "antiferromagnetic"}, "notes_on_the_results": {"notes": ["By Löwdin's projections, Cu's d orbitals hold 9.34 electrons, and dxy + dx²−y² − (dxz + dyz)/2 − dz² is −0.53, with z along the axis of Vzz. These counts move charge from anions to cations, so they compare only between sites with like neighbours, and to about 0.03 electron. A positive imbalance makes Vzz more positive, but uneven p orbitals, which aren't counted, often outweigh it.", "The remaining notes are on the crystal's structure and ground state.", "The electrons with a U may settle in several states, and this is the lowest that a search found in this cell."]}, "run_times": {"this_property": ["r²SCAN+U single point with electric field gradients (26 atoms, 100 k-points, spin-polarised): 61 s on 16 vCPUs (Intel Xeon).", "r²SCAN+U single point (26 atoms, 100 k-points, spin-polarised): 44 s on 16 vCPUs (Intel Xeon).", "Together these used 28 vCPU-minutes."]}}